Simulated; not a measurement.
{"formula": "GaCr2V2Se8", "space_group": "Imm2", "property": "magnetic moments under pressure", "method": {"name": "r²SCAN, from cells of slightly less and more volume with the shape and atoms relaxed, at 0 K", "program": "dft", "known_error": "In our tests of r²SCAN on three strongly magnetic metals, the net moment's fall with pressure was within 12% of the measured one in two of them, but three times too small in YFe₂, and in 29 crystals whose d ln m/d ln V was 1 or more, another meta-GGA found no magnetic order in half, and typically differed by a factor of two in the rest."}, "notes": ["The remaining notes are on the crystal's structure and ground state.", "r²SCAN can give a metal moments that are too large, or that the real one lacks, and can choose the wrong order."], "caution": "Some of these results are doubtful; see the notes after them.", "values": {"log_moment_slope_with_log_volume": 0.38, "hydrostatic_bulk_modulus_GPa": 59.2}, "structure": {"cell": {"a": 7.312, "b": 7.364, "c": 10.353}, "sites": [["Ga", "2a", 0, 0, 0], ["Cr", "4d", 0, 0.2342, 0.3755], ["V", "4c", 0.2161, 0, 0.6052], ["Se", "4c", 0.2426, 0, 0.3696], ["Se", "4c", 0.2663, 0, 0.861], ["Se", "4d", 0, 0.2511, 0.6186], ["Se", "4d", 0, 0.275, 0.1296]], "relaxed_in": "r²SCAN", "starting_structure": "a calculated one from the Materials Project"}, "ground_state": {"method": "r²SCAN", "program": "dft", "energy_above_hull_meV_per_atom": 9, "magnetic_order": "ferromagnetic"}, "notes_on_the_results": {"notes": ["With 2% less and more volume (steps of 0.02 in ln V), and the shape and atoms relaxed, in the same magnetic order, the pressure changes by +1.24 and −1.13 GPa, which is a bulk modulus of 59.2 GPa. Each 1% of volume changes a by 0.33%, b by 0.34% and c by 0.33%.", "The integral of the spin density's size, which is 0.93 μB per atom, changes by −0.76% when squeezed and by +0.76% when stretched, so d ln m/d ln V is 0.38. The net moment changes by −0.002 and +0.003 μB per formula unit.", "Its elastic constants didn't settle whether the structure is mechanically stable, and these results are for it with its symmetry kept.", "The remaining notes are on the crystal's structure and ground state.", "The ground state's bands, in r²SCAN, touch or overlap only slightly, and that functional can close a real gap."]}, "run_times": {"this_property": ["r²SCAN relaxation in a fixed cell, 6 runs (13 atoms, 7×7×7 k-mesh, spin-polarised): from 1.8 min (3 steps) to 3.4 min (5 steps) on 16 vCPUs (Intel Xeon), summing to 15 min."]}}